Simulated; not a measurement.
{"formula": "TiNi", "space_group": "Pm-3m", "property": "relaxed structure and ground state", "method": {"name": "B3LYP", "program": "dft", "in_general": "The crystal is relaxed with density functional theory in a plane-wave PAW code, using B3LYP, a hybrid functional that was fitted to molecules, with a fifth of exact exchange, with spin. DFT starts from a learned potential's guess (PET-MAD or PET-OMat) where that lies near the starting structure, and from the starting structure too where the guess goes far. A few collinear magnetic orders are tried wherever a moment survives, and the relaxation keeps the starting symmetry unless such an order lowers it. All this is at 0 K, for perfectly ordered crystals, without zero-point energy, spin–orbit coupling, a Hubbard U or long-range dispersion forces. Here r²SCAN relaxes each crystal first and searches its magnetic orders. B3LYP then relaxes it again on a coarser k-mesh, and its energy is corrected to the usual mesh by the change that r²SCAN shows between the two. In HSE06, where we tested it, that leaves an error of about 2 meV per atom in an insulator, and up to 20 in a metal. Where both functionals give a crystal no moments and a gap of over 0.15 eV, and r²SCAN shows that the coarser mesh displaces its structure, that is corrected in the same way.", "caveats": ["Elemental Ni's magnetic order and energy are in doubt, since its d orbitals have several states. In our tests in HSE06, a ferromagnet of lower symmetry lay 0.05 eV per atom below the cubic one that was compared."]}, "notes": ["B3LYP began from r²SCAN's result, and ran on a coarser k-mesh. Its energy is corrected to the usual mesh by the change that r²SCAN shows between the two, which in a metal leaves it uncertain by 5 to 20 meV per atom.", "Elemental Ni's magnetic order and energy are in doubt, since its d orbitals have several states. In our tests in HSE06, a ferromagnet of lower symmetry lay 0.05 eV per atom below the cubic one that was compared."], "caution": "Some of these results are doubtful; see the notes after them.", "structure": {"cell": {"a": 3.046}, "sites": [["Ti", "1a", 0, 0, 0], ["Ni", "1b", 0.5, 0.5, 0.5]], "relaxed_in": "B3LYP", "starting_structure": "a calculated one from the Materials Project", "before_relaxation": {"space_group": "Pm-3m", "cell": {"a": 2.988}, "sites": [["Ti", "1a", 0, 0, 0], ["Ni", "1b", 0.5, 0.5, 0.5]]}}, "values": {"volume_Å3_per_atom": 14.13, "density_g_per_cm3": 6.26, "band_gap_eV": 0.0, "magnetic_order": "ferromagnetic", "net_spin_moment_μB_per_formula_unit": 2.0, "largest_atomic_spin_moment_μB": 1.07}, "notes_on_the_results": {"notes": ["Relaxed TiNi: space group Pm-3m, 2 atoms in the primitive cell, 14.13 Å³ per atom, 6.26 g/cm³", "Neighbours: Ti has 8 Ni at 2.64 Å and 6 Ti at 3.05 Å. Ni has 8 Ti at 2.64 Å and 6 Ni at 3.05 Å.", "Formation energy: −0.403 eV per atom, from hcp Ti (space group P6_3/mmc) and ferromagnetic fcc Ni (space group Fm-3m).", "Magnetism: ferromagnetic, with a net moment of 2.00 μB per formula unit (μ₀M = 0.825 T). The moments within atomic spheres, whose radii are about 0.4 of each atom's shortest bond and so grow with it, are Ti 0.77, Ni 1.07 μB. r²SCAN gives smaller moments or none. These came from a start with parallel high spins in B3LYP, which ended 66 meV per atom below its run from r²SCAN's state, before any atom moved. Opposed spins of that size weren't tried, so they may lie lower.", "The d or f electrons can settle in several states. Started with a U on them, they end 66 meV per atom lower than from the usual start, before B3LYP moves any atom, and that state is given. The U itself isn't in the result. In a magnetic alloy or element, B3LYP has several states of the d orbitals, and one of lower symmetry may lie below this one. In our tests in HSE06 one did in four of eight such metals, by 0.04 to 0.21 eV per atom.", "r²SCAN had relaxed the crystal to 13.34 Å³ per atom.", "Band gap (B3LYP): none, so it is a metal."], "on_the_method": {"caveats": ["The U itself isn't in the result. In a magnetic alloy or element, B3LYP has several states of the d orbitals, and one of lower symmetry may lie below this one. In our tests in HSE06 one did in four of eight such metals, by 0.04 to 0.21 eV per atom."]}}, "run_times": {"this_calculation": ["r²SCAN single point, 16 runs: from 3 s (2 atoms, 2,048 k-points, light settings) to 12 s (2 atoms, 8,788 k-points, spin-polarised) on 4 vCPUs (AMD EPYC), summing to 98 s.", "r²SCAN relaxation, 3 runs (2 atoms, 4 steps): from 7 s (8,788 k-points) to 10 s (3,456 k-points, spin-polarised) on 4 vCPUs (AMD EPYC), summing to 25 s.", "B3LYP single point, 3 runs (2 atoms, 1,458 k-points): from 58 s to 76 s (both of those: spin-polarised) on 16 vCPUs (AMD EPYC), summing to 3.5 min.", "B3LYP relaxation (2 atoms, 1,458 k-points, spin-polarised, 4 steps): 2.8 min on 16 vCPUs (AMD EPYC).", "Together these used 1.8 vCPU-hours."]}}